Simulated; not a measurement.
{"formula": "Ti3RhP2", "space_group": "P-4m2", "property": "optical response and colour of a metal", "method": {"name": "r²SCAN", "program": "dft", "known_error": "In our tests on 21 metals, its reflectance near 633 nm missed the measured one by 4 percentage points in the median, but by 19 to 28 in copper, TiN and AuAl₂, and in an earlier test by 38 in VN."}, "notes": ["The spectrum is that of independent particles, without local fields or spin–orbit coupling. The free electrons' damping isn't calculated, but taken as 0.1 eV. The transitions between bands are smeared by 0.1 eV, and their lifetimes, which would smooth peaks and dips, are left out.", "A reflectance is a flat surface's at normal incidence, and the colour is that of its mirror reflection in daylight. They and ε are means over polarisations. The film is free-standing and has that mean ε, and the sunlight is AM1.5G. The sphere is far smaller than the wavelength, and a value for a range is a mean over photon energy.", "The lowest plasmon is taken as the first energy at which ε₁ rises through zero with an ε₂ under 2, or under 5 if that zero is sharp. The strongest peak of energy loss can lie far higher. Over 8 eV ε₁ often grazes zero, so the plasmon can be many eV wide, and another zero could have counted. Its energy hasn't been tested against measurement."], "values": {"unscreened_plasma_energy_of_free_electrons_eV": 2.37, "least_unscreened_plasma_energy_over_polarisations_eV": 1.95, "polarisation_of_plasmon_and_onset": "across c", "lowest_plasmon_eV": 19.26, "interband_onset_eV": null, "reflectance_percent": {"450 nm": 53, "550 nm": 57, "633 nm": 56, "650 nm": 58}, "permittivity_at_633_nm": {"ε1": 0.4, "ε2": 24}, "interband_ε2": {"0.5 eV": 68, "0.75 eV": 46, "1 eV": 43, "1.25 eV": 41, "1.5 eV": 30, "2 eV": 24, "3 eV": 11, "5 eV": 8.9}, "colour_CIELAB": {"L*": 80, "a*": -2, "b*": 4, "C*": 4}, "sunlight_absorbed_by_an_opaque_piece_percent": 42, "daylight_through_a_10_nm_film_percent": 19, "width_of_hyperbolic_range_eV": 0.0, "absorption_of_a_small_sphere_in_water_um2_per_um3": {"400 to 700 nm": 15, "700 to 1350 nm": 4.0}, "mean_interband_ε2_from_800_to_2500_nm": 44}, "structure": {"cell": {"a": 3.61, "c": 6.607}, "sites": [["Ti", "1a", 0, 0, 0], ["Ti", "2g", 0, 0.5, 0.3498], ["Rh", "1b", 0.5, 0.5, 0], ["P", "2g", 0, 0.5, 0.7257]], "relaxed_in": "r²SCAN", "starting_structure": "a calculated one from the Open Quantum Materials Database"}, "ground_state": {"method": "r²SCAN", "program": "dft", "energy_above_hull_meV_per_atom": 73, "magnetic_order": "none"}, "notes_on_the_results": {"notes": ["The free electrons' plasma energy is 2.37 eV (2.6 across c and 2.0 along c). The plasmon is given for light polarised across c, where the crystal conducts best. That polarisation's ε₁ first rises through zero at 0.46 eV, but with an ε₂ of 68 that is too damped to count as a plasmon. The lowest zero that is sharp, or has little loss, is the plasmon at 19.26 eV.", "Up to 8 eV, the mean ε₂ of the transitions between bands has a local peak of 13 at 4.2 eV. For light polarised across c, the ε₂ of the transitions between bands is already over 1 at 0.3 eV, the lowest energy that is looked at, so no onset is given. A clear window, in which it stays under 1 just above the plasmon, is looked for only where the plasmon lies under 5 eV.", "At 633 nm, by axis, ε is −0.78 + 23i across c and 2.8 + 26i along c.", "The absorption of a small sphere of it in water has no strong, clear peak between 0.5 and 5 eV, but rises to 53 μm² per μm³ by 5 eV. The sphere's plasmon needs ε₁ near −3.5 and a small ε₂.", "From 4.92 eV to 5.93 eV, ε₁ is negative for one polarisation and positive for another, and that is the widest of several such stretches. But to count as hyperbolic it has to be larger in size than ε₂ in both, and no such range is 0.05 eV wide. Within that stretch it comes nearest at 5.32 eV, where ε is 1.1 + 8.7i across c and −1.3 + 9.7i along c."]}, "run_times": {"this_property": ["r²SCAN single point with independent-particle optics (6 atoms, 720 k-points, 180-point k-mesh for the optics, 80 bands, k·p interpolation between the k-points): 28 s on 4 vCPUs (AMD EPYC)."]}}